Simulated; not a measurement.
{"formula": "ZrRhPdAl", "space_group": "I-4m2", "property": "electric field gradients and quadrupole couplings", "method": {"name": "r²SCAN", "program": "our DFT code", "known_error": "In our tests on 74 crystals, 83 quadrupole couplings of various elements lay typically 10% from the measured ones, and within 25% four times in five, though small ones can be far off."}, "notes": ["The gradients are for atoms at rest. Vzz is the tensor's principal value of largest size. A coupling is the size of eQVzz/h, for the isotope's tabulated quadrupole moment Q (Stone, IAEA, INDC(NDS)-0833, 2021).", "The gradient at Pd is what is left of large parts that cancel. In our repeats of gradients over 0.3 × 10²¹ V/m² that passed our other checks, our DFT code's and VASP's sizes differed by over a quarter at 3 of 36 sites of Pd and 12 of 55 of Pt."], "caution": "Some of these results are doubtful; see the notes after them.", "values": {"sites": {"Zr": {"Vzz_1e21_V_per_m2": 0.36, "asymmetry": 0.0, "isotope": "91Zr", "quadrupole_coupling_size_MHz": 1.51, "highest_NQR_line_MHz": 0.454}, "Rh": {"Vzz_1e21_V_per_m2": -6.28, "asymmetry": 0.0}, "Pd": {"Vzz_1e21_V_per_m2": -3.58, "asymmetry": 0.0, "isotope": "105Pd", "quadrupole_coupling_size_MHz": 57.1, "highest_NQR_line_MHz": 17.1}, "Al": {"Vzz_1e21_V_per_m2": 0.45, "asymmetry": 0.0, "Vzz_axis": "along c", "isotope": "27Al", "quadrupole_coupling_size_MHz": 1.6, "highest_NQR_line_MHz": 0.481}}}, "structure": {"cell": {"a": 4.175, "c": 7.333}, "sites": [["Zr", "2a", 0, 0, 0], ["Rh", "2c", 0, 0.5, 0.25], ["Pd", "2d", 0, 0.5, 0.75], ["Al", "2b", 0, 0, 0.5]], "relaxed_in": "r²SCAN", "starting_structure": "a calculated one from the Alexandria database"}, "ground_state": {"method": "r²SCAN", "program": "our DFT code", "energy_above_hull_meV_per_atom": 58, "magnetic_order": "none"}, "notes_on_the_results": {"notes": ["By Löwdin's projections, Al's p orbital along the axis of Vzz holds 0.83 electrons, and the two across it 0.82 each on average. These counts move charge from anions to cations, so they compare only between sites with like neighbours, and to about 0.03 electron. In our tests an imbalance of under 0.2 electron followed the gradient poorly.", "At Zr, Rh and Pd, a coarser mesh of k-points may change the gradient by up to a quarter, or by 0.04 × 10²¹ V/m² where it is small."]}, "run_times": {"this_property": ["Our DFT code, r²SCAN single point with electric field gradients (4 atoms, 16,000 k-points): 18 s on 16 vCPUs (AMD EPYC).", "Our DFT code, r²SCAN single point with electric field gradients (4 atoms, 6,400 k-points): 24 s on 4 vCPUs (AMD EPYC).", "Our DFT code, r²SCAN single point (4 atoms, 3,456 k-points): 13 s on 4 vCPUs (AMD EPYC).", "Together these used 7.3 vCPU-minutes."]}}